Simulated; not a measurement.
{"material": "amorphous C₅₈B₄₂ at 1.859 g/cm³", "nominal_atomic_percent": {"B": 42.0, "C": 58.0}, "how_its_cells_were_made": "Learned potentials (NEPs) cooled 6 melts of about 100 atoms (starting temperature 3200 to 3400 K) at 7.2 to 29 K/ps, at the stated density. Of several coolings of each, the amorphous one of lowest energy was annealed by the learned potential PET-MAD. The amorphous ones were 4 from NEP89. VASP, in r²SCAN+rVV10 without spin, then relaxed each glass's atoms at 0 K. Springs hindered gas molecules from forming while it was hot. The density is an input. So fast a quench leaves far more dangling bonds than a real film has, and the composition may really crystallise or unmix.", "cell": "Number 1 of 4. One cell's values scatter about the glass's.", "atoms_in_the_cell": {"B": 42, "C": 58}, "structure": {"method": "A learned potential's quench, last relaxed in r²SCAN+rVV10 by our DFT code.", "cubic_cell_side_angstrom": 10.092, "positions_angstrom": {"B": [[3.8, 5.39, 2.29], [4.16, 2.69, 2.54], [5.25, 9.29, 3.7], [4.51, 9.2, 2.24], [8.6, 6.81, 2.09], [2.08, 1.05, 3.22], [2.86, 6.27, 9.8], [9.46, 8.24, 3.57], [8.47, 8.14, 8.83], [3.48, 4.02, 7.04], [5.66, 2.51, 0.36], [7.47, 2.65, 4.62], [7.85, 3.12, 1.93], [5.97, 4.56, 1.16], [9.29, 5.2, 1.36], [7.54, 3.88, 9.29], [1.2, 9.89, 2.47], [5.33, 2.6, 5.45], [1.71, 3.84, 3.13], [6.72, 7.82, 3.93], [9.11, 5.44, 9.73], [4.93, 4.29, 3.69], [3.28, 3.02, 9.06], [4.21, 1.09, 8.95], [3.07, 2.89, 4.91], [0.08, 3.03, 8.91], [7.38, 9.64, 7.24], [7.35, 1.32, 6.9], [2.67, 7.96, 7.28], [1.61, 9.24, 4.92], [4.42, 6.79, 9.2], [8.05, 4.73, 6.44], [5.7, 5.05, 5.99], [1.88, 2.4, 1.02], [2.34, 5.51, 5.6], [6.21, 1.73, 2.57], [9.64, 3.95, 4.58], [1.39, 7.25, 3.64], [9.95, 7.54, 0.62], [6.66, 0.12, 5.67], [6.75, 6.8, 7.94], [3.64, 8.86, 9.51]], "C": [[9.25, 4.47, 7.35], [2.57, 2.85, 7.68], [4.55, 0.31, 1.28], [4.54, 6.73, 2.56], [8.23, 3.85, 5.2], [9.2, 0.59, 8.88], [2.03, 8.03, 5.86], [0.09, 9.04, 0.31], [1.91, 6.88, 5.07], [4.47, 2.89, 4.19], [6.74, 5.36, 7.15], [5.14, 1.61, 1.58], [10.07, 1.59, 9.46], [7.35, 8.2, 7.79], [5.38, 5.54, 4.5], [0.08, 3.76, 3.11], [4.76, 4.21, 2.1], [2.45, 3.63, 0.11], [6.62, 1.72, 5.65], [4.87, 2.53, 9.07], [2.07, 4.11, 4.79], [3.09, 6.53, 8.01], [1.16, 3.35, 7.82], [0.47, 4.07, 6.88], [5.51, 6.71, 3.68], [5.44, 3.43, 7.98], [4.21, 7.78, 1.7], [2.61, 1.53, 5.61], [8.18, 7.58, 3.34], [2.22, 0.57, 4.7], [9.06, 4.17, 8.81], [8.89, 6.95, 9.71], [9.35, 9.35, 9.31], [6.97, 3.37, 0.58], [0.78, 10.04, 1.01], [3.6, 7.53, 0.32], [7.35, 2.33, 3.15], [6.52, 4.24, 8.18], [2.74, 1.51, 7.0], [2.48, 2.42, 2.46], [0.11, 6.42, 1.68], [0.86, 1.28, 0.44], [0.77, 4.16, 5.46], [2.39, 4.96, 0.52], [5.93, 6.49, 9.36], [4.21, 0.06, 10.08], [2.24, 5.28, 2.02], [0.77, 8.77, 3.6], [8.22, 0.71, 7.85], [7.97, 6.18, 0.71], [1.33, 6.31, 2.42], [3.27, 0.49, 7.85], [3.16, 9.17, 8.06], [9.22, 3.9, 2.11], [6.53, 5.92, 0.41], [6.29, 9.15, 4.64], [2.99, 5.45, 7.09], [4.93, 3.67, 6.57]]}}, "density": {"method": "It's an input.", "g_per_cm3": 1.86}, "pressure": {"method": "The static pressure at that density, in r²SCAN+rVV10 by our DFT code.", "known_error": "It was within 1.5 GPa of VASP's in 19 films. It depends on the quench, and isn't a prediction of a deposited film's stress.", "gpa": -4.3}, "thermal_conductivity": {"method": "Calculated by the harmonic theory of Allen and Feldman, in r²SCAN+rVV10 without spin, by our plane-wave PAW DFT code. That relaxed the cell's atoms again at its volume, to 0.003 eV/Å, and found its force constants by perturbation theory, at 500 eV and the k-point (¼, ¼, ¼). They were interpolated to 4×4×4 wavevectors. The long-ranged forces of the Born charges are left out in this cell, where the filled and empty levels at that k-point, which may be a defect's, lie within 0.5 eV, and the levels there are smeared by 0.05 eV. A mode's diffusivity sums its couplings to the others by the heat flux, and we gave that sum's delta function a Gaussian's standard deviation of 2.3 meV, which is four spacings of the lower half of the modes. The modes have Bose–Einstein statistics, and the structure is frozen at every temperature. Anharmonicity, the long free paths of sound waves, any electrons' heat and a film's interfaces are left out.", "known_error": "It failed its check, and can read far too low. For 17 films of silicon nitride, silicon and carbon at room temperature, it gave a median 0.7 of the measured value, and 0.4 to 1.0 for eight in ten. It told them apart no better than one constant does. Hydrogenated silicon came out at a third of the measured value, and a bulk diamond-like carbon at under a tenth. Three carbon films read 0.8 to 1.5 at room temperature, and 0.4 to 0.9 at 100 K.", "cautions": ["Some of these results are doubtful; see the notes after them."], "at_300_k_w_per_m_k": 1.58, "along_x_y_and_z_at_300_k_w_per_m_k": [1.2, 1.76, 1.79], "by_temperature_w_per_m_k": {"100 K": 0.437, "150 K": 0.771, "200 K": 1.09, "250 K": 1.36, "300 K": 1.58, "400 K": 1.9, "500 K": 2.1, "600 K": 2.23}, "notes_on_the_results": {"cautions": ["In this cell, halving or doubling the Gaussian changes the value at 100 K by 13%."]}}, "notes_on_the_results": {"remarks": ["2 of the 6 melts ended with crystallites or stacked layers, and are left out."]}, "run_times": ["r²SCAN+rVV10 relaxation, perturbation theory and Allen–Feldman sums in our DFT code (100 atoms): 386 s on 16 vCPUs (AMD EPYC)."]}